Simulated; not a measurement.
{"formula": "Ce3Ni2Sn7", "space_group": "Cmmm", "property": "a calculation that gave no result", "of": {"calculation": "small strains"}, "method": {"name": "small strains, for the crystal as relaxed in r²SCAN", "program": "The DFT code for the ground state"}, "notes": ["The remaining notes are on the crystal's structure and ground state.", "r²SCAN leaves the 4f electron of trivalent Ce at the Fermi level, which can make an insulator a metal. A partly filled 4f shell has several states in r²SCAN, and a calculation can end in one that is up to 0.1 eV per atom above the lowest.", "r²SCAN can give a metal moments that are too large, or that the real one lacks, and can choose the wrong order."], "caution": "The crystal's structure or ground state is in some doubt; see the notes after the results.", "structure": {"cell": {"a": 4.601, "b": 27.496, "c": 4.581}, "sites": [["Ce", "2a", 0, 0, 0], ["Ce", "4j", 0, 0.3153, 0.5], ["Ni", "4i", 0, 0.1279, 0], ["Sn", "2c", 0.5, 0, 0.5], ["Sn", "4i", 0, 0.2184, 0], ["Sn", "4i", 0, 0.4105, 0], ["Sn", "4j", 0, 0.089, 0.5]], "relaxed_in": "r²SCAN", "starting_structure": "a measured one from the Crystallography Open Database"}, "ground_state": {"method": "r²SCAN", "program": "dft", "energy_above_hull_meV_per_atom": 0, "magnetic_order": "ferrimagnetic", "kind_of_order_is_decided_in_this_method": false}, "notes_on_the_results": {"notes": ["A strained cell's electrons did not reach self-consistency.", "The remaining notes are on the crystal's structure and ground state.", "The magnetic order is undecided, since the lowest states are too close to rank with confidence.", "A further run with spin–orbit coupling ended with markedly other moments than the ground state's, which may or may not be the coupling's doing."]}, "run_times": {"this_calculation": ["r²SCAN relaxation in a fixed cell for the elastic constants, with its SCF unconverged, 4 runs (12 atoms, 12×12×12 k-mesh, spin-polarised): 50 to 90 min each on 16 vCPUs, summing to 5.2 h."]}}